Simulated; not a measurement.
{"formula": "Sc4CoCu2", "space_group": "Cmmm", "property": "Bader charges", "method": {"name": "r²SCAN, with Bader's analysis of the density", "program": "our DFT code", "known_error": "In our tests on over 100 crystals, our DFT code's and VASP's mean charges of an element differed by 0.01 e in the median, and by about 0.3 e at most, in perchlorates, where our DFT code's match a calculation with all the electrons."}, "notes": ["A Bader charge is not an oxidation state: in a salt it's usually smaller, and in an alloy it also counts how the atoms share the space.", "Our own script averages the atoms' charges, and gives any maximum of the density on a bond between two like atoms of a non-metal or metalloid to those atoms.", "Electrons between the atoms, as in an electride, count as an atom's unless the density has a maximum there.", "The remaining notes are on the crystal's structure and ground state.", "r²SCAN puts the magnetic metals Cr, Fe and Co too low in energy beside many of their compounds, so one that has been made can seem unstable, most of all where that element is among its competing phases.", "r²SCAN can give a metal moments that are too large, or that the real one lacks, and can choose the wrong order."], "structure": {"cell": {"a": 6.426, "b": 9.056, "c": 4.426}, "sites": [["Sc", "4e", 0.25, 0.25, 0], ["Sc", "4h", 0.2506, 0, 0.5], ["Co", "2a", 0, 0, 0], ["Cu", "4j", 0, 0.2333, 0.5]], "relaxed_in": "r²SCAN", "starting_structure": "a calculated one from the Alexandria database"}, "values": {"mean_charges_e": {"Sc": 1.39, "Co": -1.93, "Cu": -1.81}, "mean_basin_volumes_Å3": {"Sc": 13.0, "Co": 26.3, "Cu": 25.3}}, "ground_state": {"method": "r²SCAN", "program": "our DFT code", "energy_above_hull_meV_per_atom": 91, "magnetic_order": "antiferromagnetic"}, "run_times": {"this_property": ["Our DFT code, r²SCAN single point with Bader charges (14 atoms, 360 k-points, spin-polarised): 50 s on 16 vCPUs (Intel Xeon)."]}}